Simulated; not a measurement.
{"formula": "PbSnF6", "space_group": "R-3", "property": "orbital make-up of the electronic states", "method": {"name": "r²SCAN, with Löwdin's projections of the states", "program": "our DFT code", "known_error": "In our tests on 61 crystals, our DFT code and VASP agreed within 0.05 eV on a centre and 1 point on a share nine times in ten, but another choice of orbitals often changes a share by 10 to 60% of itself, and typically moves a centre by 0.1 eV, or by 0.3 for an early metal's d and 0.7 for a metal's p."}, "notes": ["Our DFT code projects the states on free atoms' orbitals, made orthogonal by Löwdin's method, and our own script averages over energy, so counts and shares are approximate.", "A shell's centre is the mean energy of the middle 80% of its filled states, over all its element's atoms, and its marks are the means around their 10% and 90% points. Its count includes its share of the bonds, so a formally empty shell has one too.", "What a shell has below the lowest energy that is counted, as in the 2s bands of N, O and F, is left out, so its count can be short.", "Energies are from the valence-band top, and states are counted down to −12 eV, or −17 for Pb 6s and Sn 5s. A shell may have gaps between its marks, so its centre is a mean and needn't be a level. Weight in a distant band can pull a mark far out, and the centre too.", "The shares of the highest filled and the lowest empty state are means over any states that are degenerate with them. Those within 0.3 eV can differ, since a flatter band nearby can outweigh that state.", "The rest of the states lies in shells that aren't named, such as most elements' outer s, or in no orbital, as between the atoms.", "These states are calculated without spin–orbit coupling, which would split Pb 6p and Sn 5p.", "The remaining notes are on the crystal's structure and ground state.", "Without spin–orbit coupling, the gap in r²SCAN of a halide of Tl or Pb is typically about 10% too narrow.", "With spin–orbit coupling a gap in r²SCAN is usually too narrow, so it needn't be nearer the real one than the gap without."], "caution": "The crystal's structure or ground state is in some doubt; see the notes after the results.", "structure": {"cell": {"a": 5.508, "c": 15.808}, "sites": [["Pb", "3a", 0, 0, 0], ["Sn", "3b", 0, 0, 0.5], ["F", "18f", 0.0435, 0.3753, 0.2399]], "relaxed_in": "r²SCAN", "starting_structure": "a calculated one, made by putting other elements into a structure from the Materials Project or the Crystallography Open Database and relaxing it with the learned potential PET-OMat"}, "values": {"filled_shells": {"Pb 6s": {"electrons_per_atom": 1.9, "centre_eV": -3.73, "lower_mark_eV": -6.6, "upper_mark_eV": -0.1}, "Pb 6p": {"electrons_per_atom": 0.6, "centre_eV": -3.18, "lower_mark_eV": -4.5, "upper_mark_eV": -2.3}, "Sn 5s": {"electrons_per_atom": 0.5, "centre_eV": -6.31, "lower_mark_eV": -6.9, "upper_mark_eV": -5.0}, "Sn 5p": {"electrons_per_atom": 0.7, "centre_eV": -3.83, "lower_mark_eV": -4.4, "upper_mark_eV": -2.4}, "F 2p": {"electrons_per_atom": 5.6, "centre_eV": -2.42, "lower_mark_eV": -4.6, "upper_mark_eV": -1.5}}, "shares_within_0.3_eV_of_the_valence_band_top_percent": {"F 2p": 61, "Pb 6s": 36, "Sn 5p": 1, "the rest": 2}, "shares_within_0.3_eV_of_the_conduction_band_bottom_percent": {"Pb 6p": 42, "Sn 5s": 32, "F 2p": 16, "the rest": 10}, "shares_of_the_highest_filled_state_percent": {"F 2p": 62, "Pb 6s": 36, "the rest": 2}, "shares_of_the_lowest_empty_state_percent": {"Pb 6p": 43, "Sn 5s": 31, "F 2p": 15, "the rest": 11}}, "ground_state": {"method": "r²SCAN", "program": "our DFT code", "energy_above_hull_meV_per_atom": 16, "magnetic_order": "none"}, "notes_on_the_results": {"notes": ["The remaining notes are on the crystal's structure and ground state.", "The crystal lies 16 meV per atom above another structure of this formula, one from our own calculations in space group P-1."]}, "run_times": {"this_property": ["Our DFT code, r²SCAN single point with density of states (8 atoms, 6×6×6 k-mesh, 12×12×12 k-mesh for the density of states): 11 s on 16 vCPUs (Intel Xeon)."]}}